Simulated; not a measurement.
{"formula": "CuNbS3", "space_group": "Pnma", "property": "point defect", "of": {"defect": "P on S's site", "site": ["S", "4c", 0.277, 0.25, 0.3988]}, "method": {"name": "r²SCAN supercell at one k-point, searched from several starting structures in PBEsol, corrected for its size, and set against HSE06's band edges", "program": "VASP 6.6.1, with our DFT code for the band edges and the permittivity, and pydefect 0.10.1 for the correction", "known_error": "Twenty-four acceptors' levels were 0.26 eV from measured ones on average, and mostly too deep; formation energies were 0.5 eV off for Schottky and Frenkel pairs, nearly all in halides, and a like calculation of neutral oxygen vacancies was 0.8 eV off."}, "notes": ["Charges from +3 to −1 were calculated, in a supercell of 60 atoms whose images lie 9.5 Å apart. There, at one mean-value k-point, away from Γ, VASP relaxed 16 defect structures with PBEsol, and then, with r²SCAN, the best at each charge that the defect held. A relaxation stops, often at its first step in the second functional, once it is predicted to gain under 4 meV more in the first or 8 meV in the second, and that gain is counted. One that runs out of steps may have up to 50 meV left. The size correction (after Kumagai and Oba) uses a static permittivity of 9 to 55 by axis, from our DFT code's perturbation theory with r²SCAN. That functional gives this crystal a direct gap of only 0.54 eV, so the permittivity is a rough one, from a coarse k-mesh that avoids the points of high symmetry. Of three sites it is on the one that is lowest at a charge of −1, by 0.05 and 0.16 eV in PBEsol. Its other charges were started only there, and on another site its levels may differ.", "Only the nearest neighbours are listed, so longer bonds may be left out.", "The remaining notes are on the crystal's structure and ground state.", "r²SCAN puts Cu's and Ag's filled d levels too high, so such a compound's gap is typically 0.6 to 1.1 eV too narrow, and can close."], "caution": "Some of these results are doubtful; see the notes after them.", "structure": {"cell": {"a": 9.542, "b": 3.512, "c": 11.926}, "sites": [["Cu", "4c", 0.2287, 0.25, 0.2132], ["Nb", "4c", 0.3944, 0.25, 0.8657], ["S", "4c", 0.277, 0.25, 0.3988], ["S", "4c", 0.4182, 0.25, 0.0986], ["S", "4c", 0.4157, 0.25, 0.6748]], "relaxed_in": "r²SCAN", "starting_structure": "a calculated one from the Open Quantum Materials Database"}, "values": {"host_band_gap_eV": 1.01, "stable_charges": [0, -1], "transition_levels": [{"charges": "0/-1", "above_valence_band_eV": 0.04, "below_conduction_band_eV": 0.97, "kind": "shallow acceptor"}], "formation_energy_with_fermi_level_at_valence_band_top_eV": {"0": 2.56, "-1": 2.6}, "formation_energy_with_fermi_level_in_mid_gap_eV": 2.09, "growth_for_these_energies": {"favours_the_defect": "most", "chemical_potentials_from_elements_at_0_K_eV": {"P": -0.35, "S": -0.28}, "in_equilibrium_with": ["solid CuNb₄S₈ from our own calculations", "solid CuNb₂S₄ from our own calculations", "solid Cu₃PS₄ from the Materials Project"]}}, "ground_state": {"method": "r²SCAN", "program": "our DFT code", "energy_above_hull_meV_per_atom": 0, "magnetic_order": "none"}, "notes_on_the_results": {"notes": ["Aligned by the mean electrostatic potential, HSE06's valence-band top lies 0.43 eV below r²SCAN's, and its conduction-band bottom 0.09 eV above r²SCAN's, whose gap is 0.50 eV with the supercell's settings. Unless it is said below, a deep level stays put while those edges move, so its depth changes by that edge's shift.", "The level (0/−1) is shallow: no deeper state of its hole was found by a search that began in PBEsol, and a hydrogen-like model with a calculated band mass of 0.94 free-electron masses binds it by roughly 0.039 eV.", "At a charge of −1, it has 1 Cu at 2.30 Å and 2 Nb at 2.41 Å, where S had 1 Cu at 2.26 Å and 2 Nb at 2.43 Å.", "With the Fermi level at the valence-band top, the formation energy is 2.66 eV at a charge of +1. By these runs that charge is never stable, and in a larger cell the defect may not keep it."]}, "run_times": {"this_property": ["Our DFT code, r²SCAN single point (20 atoms, 24 k-points): 18 s on 4 vCPUs (Intel Xeon).", "Our DFT code, HSE06 single point with band energies (20 atoms, 48 k-points, bands at 3 k-points): 2.5 min on 32 vCPUs (Intel Xeon).", "Our DFT code, r²SCAN single point with band energies (20 atoms, 48 k-points, bands at 4 k-points): 21 s on 4 vCPUs (Intel Xeon).", "Our DFT code, r²SCAN DFPT permittivity and Born charges with their ground state (20 atoms, 24 k-points): 5.8 min on 16 vCPUs (Intel Xeon).", "Our DFT code, r²SCAN DFPT Γ-point phonons with their ground state (20 atoms, 24 k-points): 45 min on 16 vCPUs (Intel Xeon).", "pydefect, finite-size charge corrections, 17 runs: 2 to 3 s each on 4 vCPUs, summing to 38 s.", "Its runs, timed or not, include those on the perfect crystal, and any on an element, but not those behind its hull of competing phases."]}}